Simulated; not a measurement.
{"formula": "CaMg6Ni6", "space_group": "Immm", "property": "electric field gradients and quadrupole couplings", "method": {"name": "r²SCAN", "program": "our DFT code", "known_error": "In our tests on 74 crystals, 83 quadrupole couplings of various elements lay typically 10% from the measured ones, and within 25% four times in five, though small ones can be far off."}, "notes": ["The gradients are for atoms at rest. Vzz is the tensor's principal value of largest size. A coupling is the size of eQVzz/h, for the isotope's tabulated quadrupole moment Q (Stone, IAEA, INDC(NDS)-0833, 2021). A site's number counts its element's sites in the structure's order."], "caution": "Some of these results are doubtful; see the notes after them.", "structure": {"cell": {"a": 5.106, "b": 8.757, "c": 8.93}, "sites": [["Ca", "2a", 0, 0, 0], ["Mg", "4g", 0, 0.3323, 0], ["Mg", "4i", 0, 0, 0.3464], ["Mg", "4j", 0.5, 0, 0.187], ["Ni", "4h", 0, 0.2632, 0.5], ["Ni", "8k", 0.25, 0.25, 0.25]], "relaxed_in": "r²SCAN", "starting_structure": "a calculated one from the Alexandria database"}, "values": {"sites": {"Ca": {"Vzz_1e21_V_per_m2": -0.34, "asymmetry": 0.41, "isotope": "43Ca", "quadrupole_coupling_size_MHz": 0.335, "highest_NQR_line_MHz": 0.07}, "Mg1": {"Vzz_1e21_V_per_m2": 2.36, "asymmetry": 0.08, "Vzz_axis": "along b (along its bonds to Ca and Mg)", "isotope": "25Mg", "quadrupole_coupling_size_MHz": 11.4, "highest_NQR_line_MHz": 3.4}, "Mg2": {"Vzz_1e21_V_per_m2": -2.08, "asymmetry": 0.13, "Vzz_axis": "along b", "isotope": "25Mg", "quadrupole_coupling_size_MHz": 10.0, "highest_NQR_line_MHz": 2.99}, "Mg3": {"Vzz_1e21_V_per_m2": -2.5, "asymmetry": 0.07, "Vzz_axis": "along b", "isotope": "25Mg", "quadrupole_coupling_size_MHz": 12.0, "highest_NQR_line_MHz": 3.6}, "Ni1": {"Vzz_1e21_V_per_m2": -3.64, "asymmetry": 0.32, "isotope": "61Ni", "quadrupole_coupling_size_MHz": 14.2, "highest_NQR_line_MHz": 7.24}, "Ni2": {"Vzz_1e21_V_per_m2": -3.87, "asymmetry": 0.46, "isotope": "61Ni", "quadrupole_coupling_size_MHz": 15.1, "highest_NQR_line_MHz": 7.84}}}, "ground_state": {"method": "r²SCAN", "program": "our DFT code", "energy_above_hull_meV_per_atom": 56, "magnetic_order": "none"}, "notes_on_the_results": {"notes": ["The gradient at Ni1 and Ni2 is less sure than the known error says. In our repeats of gradients over 0.3 × 10²¹ V/m² that passed our other checks, our DFT code's and VASP's sizes differed by over a quarter at 17 of 48 sites of Ni and 12 of 44 of Ir, against 4% of all others.", "At Ca, Ni1 and Ni2, a coarser mesh of k-points may change the gradient by up to a quarter, or by 0.04 × 10²¹ V/m² where it is small."]}, "run_times": {"this_property": ["Our DFT code, r²SCAN single point with electric field gradients, 2 runs (13 atoms): 11 s (500 k-points) and 24 s (1,215 k-points) on 16 vCPUs (AMD EPYC)."]}}